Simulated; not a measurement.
{"formula": "PbC4O4", "space_group": "I4_1/amd", "property": "band gap", "method": {"name": "HSE06, without phonons or spin–orbit coupling, but for the values that name the coupling", "program": "dft", "known_error": "In our tests on crystals other than halides to which it gave 4 to 6 eV, HSE06 missed 14 measured band gaps by 0.4 eV on average, nearly always too narrow, and 28 edges of absorption by as much, either way."}, "notes": ["HSE06's band edges were sought on its k-mesh, at points where the ground state's bands lie at or near their edges, and where its own levels pointed to a narrower gap. So a place that symmetry doesn't fix is usually taken from those bands, and is only rough.", "The change that spin–orbit coupling makes to the gap is from HSE06 made self-consistent with it.", "Coordinates of k are in the reciprocal axes of the conventional cell."], "values": {"band_gap_eV": 4.37, "gap_type": "indirect", "valence_top_at": "near k = (0.41, 0.41, 0.02)", "conduction_bottom_at": "zone-boundary point k = (0, 0, 1)", "least_direct_gap_eV": 4.83, "least_direct_gap_at": "near k = (0.54, 0.07, 0)", "band_gap_with_spin_orbit_eV": 4.29, "least_direct_gap_with_spin_orbit_eV": 4.69}, "structure": {"origin_choice": 2, "cell": {"a": 7.362, "c": 10.344}, "sites": [["Pb", "4a", 0, 0.75, 0.125], ["C", "8e", 0, 0.25, 0.1769], ["C", "8e", 0, 0.25, 0.3166], ["O", "16h", 0, 0.0998, 0.1189]], "relaxed_in": "r²SCAN", "starting_structure": "a calculated one from the Materials Project"}, "ground_state": {"method": "r²SCAN", "program": "dft", "energy_above_hull_meV_per_atom": 366, "band_gap_eV": 3.38, "band_gap_with_spin_orbit_eV": 3.32, "magnetic_order": "none"}, "run_times": {"this_property": ["HSE06 single point with band energies, 2 runs (18 atoms): 10 s (3×3×3 k-mesh, bands at 6 k-points) and 13 s (16 k-points, bands at 2 k-points) on 16 vCPUs (AMD EPYC).", "HSE06+SOC single point with band energies (18 atoms, 16 k-points, bands at 2 k-points): 62 s on 16 vCPUs (AMD EPYC).", "Together these used 23 vCPU-minutes."]}}